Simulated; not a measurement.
{"formula": "Sr2AgN", "space_group": "R-3m", "property": "spin–orbit splittings at the band edges", "method": {"name": "r²SCAN with spin–orbit coupling", "program": "dft", "known_error": "In our tests on 11 semiconductors with no atom heavier than tellurium, r²SCAN's split-off energies were typically 5% under the measured ones (in Carrier and Wei, arXiv:cond-mat/0403409), while its gaps are usually too narrow, and its spin splittings have had only one test against measurement (Sakano et al., arXiv:1205.3005)."}, "notes": ["The bands, and so the gap, were made self-consistent with spin–orbit coupling, with no atom moved.", "The crystal has an inversion, which with time reversal keeps every level twofold, so no band's spins are split.", "Coordinates of k are in the reciprocal axes of the conventional cell."], "caution": "The crystal's structure or ground state is in some doubt; see the notes after the results.", "values": {"r²SCAN_gap_without_the_coupling_eV": 0.3, "r²SCAN_gap_with_the_coupling_eV": 0.29, "valence_top_at": "near k = (0.31, 0.31, 1.45)", "conduction_bottom_at": "zone-boundary point k = (0, 0, 1.5)", "valence_spin_splitting_meV": 0, "valence_spin_splitting_coefficient_α_eV_Å": 0, "conduction_spin_splitting_meV": 0, "conduction_spin_splitting_coefficient_α_eV_Å": 0}, "structure": {"cell": {"a": 3.841, "c": 23.003}, "sites": [["Sr", "6c", 0, 0, 0.2256], ["Ag", "3a", 0, 0, 0], ["N", "3b", 0, 0, 0.5]], "relaxed_in": "r²SCAN+rVV10", "starting_structure": "a calculated one from the Alexandria database"}, "ground_state": {"method": "r²SCAN+rVV10", "program": "dft", "energy_above_hull_meV_per_atom": 64, "magnetic_order": "none"}, "notes_on_the_results": {"notes": ["Without the coupling, neither edge is a threefold level that lies clear of the other bands, so no split-off energy is given.", "The remaining notes are on the crystal's structure and ground state.", "Another structure of this formula, one built by analogy in space group Cmcm, lies 50 meV per atom below the crystal.", "In r²SCAN+rVV10, a gap as narrow as this crystal's is often half the real one, or less."]}, "run_times": {"this_property": ["r²SCAN single point, 2 runs (4 atoms): 6 s (100 k-points) and 9 s (400 k-points) on 4 vCPUs (Intel Xeon).", "r²SCAN single point with band energies, 5 runs (4 atoms, 256 k-points): from 6 s (bands at 15 k-points) to 11 s (bands at 155 k-points) on 4 vCPUs (Intel Xeon), summing to 43 s.", "r²SCAN+SOC single point with band energies (4 atoms, 196 k-points, with a search for the band edges over many further k-points): 7 s on 16 vCPUs (Intel Xeon).", "Together these used 5.7 vCPU-minutes."]}}